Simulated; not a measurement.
{"formula": "TaCoAl5", "space_group": "P4/mmm", "property": "orbital make-up of the electronic states", "method": {"name": "r²SCAN, with Löwdin's projections of the states", "program": "our DFT code", "known_error": "In our tests on 61 crystals, our DFT code and VASP agreed within 0.05 eV on a centre and 1 point on a share nine times in ten, but another choice of orbitals often changes a share by 10 to 60% of itself, and typically moves a centre by 0.1 eV, or by 0.3 for an early metal's d and 0.7 for a metal's p."}, "notes": ["Our DFT code projects the states on free atoms' orbitals, made orthogonal by Löwdin's method, and our own script averages over energy, so counts and shares are approximate.", "A shell's centre is the mean energy of the middle 80% of its filled states, over all its element's atoms, and its marks are the means around their 10% and 90% points. Its count includes its share of the bonds, so a formally empty shell has one too.", "Energies are from the Fermi level, and states are counted down to −12 eV, or −17 for Ta 5d and Al 3p. A shell may have gaps between its marks, so its centre is a mean and needn't be a level. Weight in a distant band can pull a mark far out, and the centre too.", "Densities of states are of both spins, and are converged to about 5%, except beside narrow peaks and in dips. Those at the Fermi level are averaged over about 0.1 eV, so beside a steep edge they take in its tail.", "The rest of the states lies in shells that aren't named, such as most elements' outer s, or in no orbital, as between the atoms. Most metals' empty p shells aren't projected on, so their neighbours' counts and shares take in part of that weight.", "These states are calculated without spin–orbit coupling, which would split Ta 5d.", "The remaining notes are on the crystal's structure and ground state.", "r²SCAN puts the magnetic metals Cr, Fe and Co too low in energy beside many of their compounds, so one that has been made can seem unstable, most of all where that element is among its competing phases."], "structure": {"cell": {"a": 4.038, "c": 6.496}, "sites": [["Ta", "1a", 0, 0, 0], ["Co", "1b", 0, 0, 0.5], ["Al", "1c", 0.5, 0.5, 0], ["Al", "4i", 0, 0.5, 0.3002]], "relaxed_in": "r²SCAN", "starting_structure": "a calculated one from the Alexandria database"}, "values": {"filled_shells": {"Ta 5d": {"electrons_per_atom": 4.4, "centre_eV": -2.98, "lower_mark_eV": -6.1, "upper_mark_eV": -0.6}, "Co 3d": {"electrons_per_atom": 8.2, "centre_eV": -2.21, "lower_mark_eV": -3.7, "upper_mark_eV": -1.0}, "Al 3p": {"electrons_per_atom": 2.2, "centre_eV": -4.33, "lower_mark_eV": -8.4, "upper_mark_eV": -1.3}}, "states_at_the_fermi_level_per_eV_per_atom": 0.43, "mean_states_per_eV_per_atom_in_ranges_from_the_fermi_level": {"−1.5 to 0 eV": 0.41, "−0.3 to 0 eV": 0.35, "0 to 0.3 eV": 0.47, "0 to 1.5 eV": 0.52}, "shares_at_the_fermi_level_percent": {"Ta 5d": 35, "Al 3p": 32, "Co 3d": 16, "the rest": 16}, "states_at_the_fermi_level_per_eV_per_atom_of_its_element": {"Ta 5d": 1.07, "Co 3d": 0.49, "Al 3p": 0.2}}, "ground_state": {"method": "r²SCAN", "program": "our DFT code", "energy_above_hull_meV_per_atom": 97, "magnetic_order": "none"}, "notes_on_the_results": {"notes": ["Within 1.5 eV of the Fermi level the density of states, per eV and atom and averaged over about 0.1 eV, is highest (0.73) at +1.20 eV. It stays above half of that from −0.08 to +1.43 eV. Within 1.5 eV of the Fermi level it is lowest (0.32) at −0.65 eV."]}, "run_times": {"this_property": ["Our DFT code, r²SCAN single point with density of states (7 atoms, 486 k-points, 2,560-point k-mesh for the density of states): 14 s on 4 vCPUs (AMD EPYC)."]}}